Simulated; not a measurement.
{"material": "amorphous Si₉₀Ge₁₀ oxide", "family": "silicate glasses and oxynitrides", "design": {"base": "Si", "second": "Ge", "second_percent": 10, "third": null, "third_percent": 0, "fourth": null, "fourth_percent": 0, "nitrogen": 0}, "nominal_atomic_percent": {"Ge": 3.33, "O": 66.67, "Si": 30.0}, "method": "One cell of this glass, which learned potentials quenched from the melt and DFT then relaxed. One cell's values scatter about the glass's. Springs kept the hot anions from pairing. So fast a quench leaves more disorder than a real glass has, and the composition may really crystallise or unmix. VASP then calculated the cells in r²SCAN+rVV10 at one k-point, without spin. A cell counts as relaxed if no force is over 0.15 eV/Å. A learned potential proposes how the ions follow a strain or a field, and directions in which it slides are pinned. That can leave one cell's modulus a fifth too high. The moduli are Voigt's averages, an upper bound. Neighbours are counted within 1.32 times the cation's usual distance to its three nearest anions, and their means are over the cations. The mean bond length averages each kind of bond's median. The formation energy is from the elements' crystals and molecules, whose runs had their own cutoff and k-meshes, with no correction. The electrons' responses are plain r²SCAN's. The spectrum is of independent electrons on a finer mesh, with the empty bands raised by HSE06's shift. Tauc's line is fitted where α is 30,000 to 100,000 per cm, and no gap is given where it ends well below the cells' lowest transitions. The index is at 633 nm, from ε∞ in a finite field, with that spectrum's dispersion.", "check_against_measurements": {"summary": "Against measurements on dense films and bulk glasses of oxides and oxynitrides, this method's mean error, and its root-mean-square error in a change, were: density 1% low and 5% (45 cases); Young's modulus 18% low and 21% (29 cases); index 1% high and 3% (34 cases); dielectric constant κ 3% low and 37% (76 cases); Tauc gap 13% low and 23% (31 cases, and 1 with no value). Over amorphous materials of all sorts, they were 1% high and 2% for 50 bond lengths, and 1% high and 13% for 53 coordination numbers. No formation energy or thermal conductivity was compared.", "properties": {"density": {"bar": "met", "least_change_taken_as_resolved": "12%"}, "Young's modulus": {"bar": "missed, with an error in a change of 21% (23% among films), against a bar of 11% and 64% for predicting no change", "least_change_taken_as_resolved": "26%"}, "refractive index": {"bar": "missed, with an error in a change of 4.1% among films, against a bar of 3.5% and 19% for predicting no change", "least_change_taken_as_resolved": "7%"}, "dielectric constant κ": {"bar": "missed, with an error in a change of 37% (45% among films), against a bar of 15% and 90% for predicting no change", "least_change_taken_as_resolved": "57%"}, "Tauc gap": {"bar": "missed, with an error in a change of 23%, against a bar of 9% and 39% for predicting no change", "least_change_taken_as_resolved": "26%"}, "mean bond length": {"bar": "missed, with an error in a change of 2.7% among films, against a bar of 2% and 22% for predicting no change", "least_change_taken_as_resolved": "4%"}, "mean coordination number": {"bar": "missed, with an error in a change of 13% (15% among films), against a bar of 10% and 69% for predicting no change", "least_change_taken_as_resolved": "17%"}}}, "atoms_in_the_cell": {"Ge": 4, "O": 68, "Si": 30}, "density_g_per_cm3": 2.551, "youngs_modulus_gpa": 76.948, "mean_coordination": 4.029, "mean_bond_length_angstrom": 1.637, "formation_energy_ev_per_atom": -2.8, "bulk_modulus_gpa": 49.783, "shear_modulus_gpa": 30.968, "failures": [], "structure_from_the_learned_potential": {"cubic_cell_side_angstrom": 11.333, "positions_angstrom": {"Ge": [[1.388, 1.177, 3.403], [6.841, 1.954, 7.007], [5.149, 3.064, 4.638], [6.182, 2.183, 1.741]], "O": [[6.033, 9.118, 7.004], [9.796, 9.694, 4.233], [6.777, 6.368, 2.386], [6.672, 2.46, 5.363], [11.317, 4.306, 1.206], [0.557, 0.281, 2.16], [7.651, 0.492, 7.522], [8.345, 9.803, 9.025], [1.961, 6.047, 5.013], [6.053, 3.803, 1.097], [4.083, 1.72, 5.266], [1.748, 8.078, 9.316], [10.216, 2.364, 2.788], [6.081, 4.185, 3.601], [0.094, 6.491, 8.303], [10.315, 9.507, 1.636], [7.568, 10.486, 5.263], [10.672, 4.74, 3.704], [4.819, 4.315, 8.044], [9.78, 4.584, 8.318], [2.876, 2.5, 8.665], [0.53, 1.083, 4.894], [4.186, 6.894, 3.861], [10.016, 11.306, 6.297], [8.008, 8.731, 2.522], [0.859, 1.218, 7.414], [2.92, 0.286, 3.438], [9.857, 1.453, 0.386], [3.491, 9.729, 10.972], [5.211, 2.599, 10.025], [8.958, 4.723, 5.778], [9.751, 0.642, 9.253], [10.786, 6.564, 5.537], [5.263, 1.65, 3.201], [0.807, 8.047, 3.817], [5.716, 8.741, 10.064], [5.577, 0.959, 0.677], [4.464, 5.529, 1.732], [0.618, 1.826, 9.959], [3.721, 7.112, 10.734], [7.868, 2.282, 1.957], [9.018, 8.871, 6.637], [2.891, 5.843, 8.645], [11.255, 6.913, 1.476], [2.253, 11.275, 9.133], [8.807, 0.027, 2.471], [5.358, 6.942, 8.394], [6.527, 8.166, 4.546], [2.391, 6.921, 2.029], [0.127, 10.834, 11.04], [3.911, 9.341, 8.354], [4.727, 8.2, 1.444], [7.283, 0.762, 10.087], [5.225, 1.817, 7.607], [1.432, 9.181, 1.47], [7.842, 3.194, 7.687], [8.71, 6.631, 4.013], [4.178, 6.292, 6.349], [1.428, 5.836, 10.869], [10.844, 9.053, 8.439], [1.221, 8.131, 6.559], [5.063, 10.511, 4.728], [10.192, 5.8, 10.615], [8.962, 7.195, 8.72], [1.358, 2.898, 2.998], [10.197, 2.583, 6.506], [3.834, 4.251, 4.804], [4.815, 0.089, 9.599]], "Si": [[2.398, 6.702, 9.922], [3.55, 10.432, 9.51], [11.055, 1.226, 6.277], [0.882, 7.228, 5.229], [9.261, 8.721, 8.232], [8.252, 0.098, 8.976], [3.561, 5.839, 4.946], [9.191, 9.81, 2.733], [4.465, 2.84, 8.599], [11.235, 3.619, 2.676], [5.346, 8.56, 8.412], [1.672, 1.412, 8.782], [6.252, 9.534, 5.413], [0.325, 10.319, 1.223], [0.684, 7.989, 8.098], [4.332, 0.542, 4.197], [4.311, 5.833, 7.874], [9.121, 10.136, 5.633], [5.734, 1.105, 10.406], [9.234, 1.471, 1.881], [9.218, 3.761, 7.051], [10.752, 0.871, 10.508], [0.05, 5.708, 0.384], [5.902, 4.989, 2.214], [9.759, 5.634, 4.715], [1.067, 7.789, 2.231], [4.497, 8.465, 11.17], [10.057, 6.002, 9.009], [7.471, 7.457, 3.39], [3.97, 6.966, 2.245]]}}, "structure_relaxed_by_dft": {"cubic_cell_side_angstrom": 11.307, "positions_angstrom": {"Ge": [[1.382, 1.166, 3.394], [6.826, 1.939, 6.984], [5.137, 3.054, 4.632], [6.158, 2.172, 1.728]], "O": [[6.031, 9.103, 6.993], [9.774, 9.65, 4.216], [6.753, 6.351, 2.361], [6.666, 2.44, 5.337], [11.293, 4.293, 1.214], [0.545, 0.288, 2.138], [7.635, 0.475, 7.496], [8.317, 9.773, 9.013], [1.947, 6.044, 5.003], [6.029, 3.789, 1.07], [4.061, 1.712, 5.254], [1.748, 8.068, 9.315], [10.19, 2.367, 2.8], [6.064, 4.165, 3.576], [0.099, 6.48, 8.296], [10.293, 9.482, 1.619], [7.552, 10.462, 5.238], [10.666, 4.738, 3.718], [4.825, 4.303, 8.001], [9.774, 4.559, 8.299], [2.871, 2.508, 8.641], [0.505, 1.059, 4.87], [4.182, 6.883, 3.857], [9.996, 11.259, 6.295], [7.977, 8.713, 2.502], [0.854, 1.224, 7.394], [2.905, 0.265, 3.427], [9.838, 1.455, 0.39], [3.487, 9.717, 10.954], [5.201, 2.592, 9.997], [8.928, 4.726, 5.775], [9.733, 0.646, 9.221], [10.749, 6.582, 5.529], [5.245, 1.63, 3.189], [0.812, 8.06, 3.813], [5.717, 8.734, 10.043], [5.554, 0.937, 0.673], [4.438, 5.511, 1.724], [0.621, 1.841, 9.942], [3.724, 7.103, 10.727], [7.842, 2.282, 1.956], [8.99, 8.836, 6.622], [2.901, 5.828, 8.643], [11.223, 6.9, 1.486], [2.248, 11.257, 9.107], [8.785, 0.029, 2.471], [5.372, 6.922, 8.386], [6.515, 8.137, 4.535], [2.386, 6.909, 2.028], [0.125, 10.808, 10.994], [3.895, 9.301, 8.334], [4.731, 8.19, 1.455], [7.272, 0.764, 10.064], [5.209, 1.799, 7.58], [1.436, 9.163, 1.45], [7.816, 3.184, 7.68], [8.689, 6.607, 3.979], [4.159, 6.31, 6.345], [1.428, 5.827, 10.86], [10.813, 9.037, 8.431], [1.228, 8.128, 6.556], [5.047, 10.477, 4.718], [10.166, 5.779, 10.6], [8.936, 7.167, 8.702], [1.365, 2.892, 3.002], [10.15, 2.564, 6.475], [3.836, 4.252, 4.813], [4.816, 0.077, 9.556]], "Si": [[2.401, 6.689, 9.916], [3.54, 10.407, 9.483], [11.022, 1.214, 6.261], [0.878, 7.234, 5.222], [9.234, 8.694, 8.218], [8.235, 0.094, 8.953], [3.549, 5.837, 4.945], [9.167, 9.784, 2.716], [4.459, 2.834, 8.568], [11.217, 3.615, 2.688], [5.344, 8.541, 8.395], [1.668, 1.422, 8.758], [6.237, 9.509, 5.398], [0.326, 10.297, 1.201], [0.687, 7.981, 8.093], [4.316, 0.534, 4.184], [4.316, 5.823, 7.859], [9.101, 10.101, 5.616], [5.72, 1.095, 10.377], [9.211, 1.475, 1.884], [9.19, 3.747, 7.036], [10.728, 0.88, 10.479], [0.047, 5.693, 0.396], [5.883, 4.971, 2.189], [9.734, 5.631, 4.712], [1.066, 7.783, 2.228], [4.502, 8.458, 11.155], [10.033, 5.978, 8.993], [7.447, 7.436, 3.368], [3.963, 6.954, 2.242]]}}, "run_times": ["melt and quench on the learned potential PET-MAD-S 1.6, 6 runs (99 to 102 atoms): 3,213 to 9,575 s each on 4 vCPUs (AMD EPYC, Intel Xeon).", "r²SCAN+rVV10 relaxation in VASP, 6 runs (99 to 102 atoms): 372 to 857 s each on 16 vCPUs (AMD EPYC, Intel Xeon).", "r²SCAN response to a field in VASP, 4 runs (99 to 102 atoms): 857 to 1,928 s each on 16 vCPUs (AMD EPYC, Intel Xeon).", "r²SCAN response to a field in VASP (again, by damped steps, as the Born charges had missed their sum rule), 3 runs (99 to 102 atoms): 2,277 to 3,435 s each on 16 vCPUs (AMD EPYC).", "r²SCAN+rVV10 force constants in VASP, 4 runs (99 to 102 atoms): 1,037 to 1,631 s each on 16 vCPUs (AMD EPYC, Intel Xeon).", "r²SCAN+rVV10 elastic constants in VASP, 6 runs (99 to 102 atoms): 1,456 to 2,350 s each on 16 vCPUs (AMD EPYC, Intel Xeon).", "HSE06 levels in VASP, 4 runs (99 to 102 atoms): 140 to 184 s each on 16 vCPUs (AMD EPYC, Intel Xeon).", "r²SCAN optical spectrum in VASP, 4 runs (99 to 102 atoms): 496 to 664 s each on 16 vCPUs (AMD EPYC, Intel Xeon)."]}